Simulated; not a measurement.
{"subject": "Segregation of O as an interstitial to the (211) twin boundary of WSi2 (C11b)", "series": ["Guests as interstitials at the (211) twin boundary of WSi2 (C11b), in which the guest changes", "O as an interstitial at the grain boundaries of WSi2 (C11b), in which the boundary changes"], "method": "Plane-wave PAW r²SCAN, at a cutoff of 540 eV, with no spin–orbit coupling, zero-point energy or entropy. The periodic cell has 162 sites and one guest for every 0.85 nm² of the boundary, 8.4 Å from its images. Its size is fixed, and its second boundary, whose atoms are held, is 12.9 Å away. The learned potential PET-MAD proposed forms at the boundary from 66 starts. r²SCAN relaxed 8 of those forms, mostly the likeliest to be lowest. The perfect crystal, in a cell of 81 sites, was searched likewise. One of the forms at the boundary came instead from our search for this guest's hops. Throughout, the perfect crystal included, the guest is an added atom. It may prefer another sort of site, which isn't compared here. A guest beside a vacancy wasn't tried, and a large one may lie lower there. Relaxations ran to 0.015 eV/Å, looser than the program's default, on 4 k-points with a Gaussian smearing of 0.25 eV. Each energy is a single point on 27 k-points, at a smearing of 0.15 eV, with a search for lower electronic states, extrapolated to no smearing. In those the program solves a few k-points and interpolates to the rest, which isn't its default, and the search's trials take a coarser mesh. The other cells' meshes are about as dense. The other methods are such single points on r²SCAN's lowest structures, scaled to their own volume of WSi2: PBEsol (510 eV, lengths × 0.9988) and RPBE (510 eV, lengths × 1.011). Neighbours are an element's atoms up to 1.25 times as far as its nearest. A segregation energy is a form's energy less that of the guest's lowest form in the perfect crystal, so a negative one means that the boundary binds it. The perfect crystal's lowest form was also relaxed in r²SCAN in a cell of 432 sites. That changes its lowest energy by -0.09 eV in r²SCAN, -0.08 eV in PBEsol and -0.08 eV in RPBE, and the segregation energies count from there. Whether the guest would dissolve or precipitate isn't tested.", "known_errors": "In our tests on 6 cases in conducting compounds, twice the area moved the lowest segregation energy by 0.03 eV on average (3% of the mean size, and at most 0.05 eV), and the change in the work of separation by 0.02 eV on average (2% of the mean size, and at most 0.03 eV). Harder searches on other potentials found a form over 0.05 eV lower, in the bulk or at the boundary, in 1 of 20 random cases, and on the faces in 1 of 20. The wider cells were of NiAl, RuAl and TiN, the searches were in those, ZrN and TaN, and neither had a silicide or an antisite. An added guest in a conducting compound has many forms. In MoSi2 and WSi2 a defect's energy can converge slowly with the cell's size. So a weak binding's sign may differ at a lower coverage. ", "lab_check": "Too few measurements could be compared to pass or fail our segregation energies in conducting compounds. Against the only one, a loosely measured free energy in NiAl, r²SCAN bound the guest too strongly, by 438% of the measured size.", "clean_boundary": {"method": "r²SCAN", "crystal": "C11b", "disorientation_deg": 42.16, "energy_J_m2": 1.596, "excess_volume_A": 0.22, "work_of_separation_J_m2": 3.33, "roomiest_hole_radius_A": 2.23, "roomiest_hole_radius_in_the_bulk_A": 1.74, "repeat_in_coincidence_cells": 1, "found_by": "A search of 1,173 trials on interatomic potentials, ranked by the learned PET-MAD, varied the grains' slide, the boundary's number of atoms and its repeat, at the crystal's composition. r²SCAN relaxed the lowest candidates, and this is the lowest of those that ended soundly, or the simplest that ties with it."}, "in_the_perfect_crystal": [{"form": "interstitial", "r²SCAN": {"nearest_site_of_the_clean_cell_A": 1.66, "guest_to_neighbours_A": {"Si": [1.8, 1.8], "W": [2.04, 2.04]}, "guest_Voronoi_volume_A3": 8.8, "largest_move_of_the_host_A": 0.23, "guest_Bader_charge_e": -1.68}}, {"form": "interstitial", "r²SCAN": {"nearest_site_of_the_clean_cell_A": 1.21, "guest_to_neighbours_A": {"Si": [1.59, 1.73], "W": [1.98]}, "guest_Voronoi_volume_A3": 9.4, "largest_move_of_the_host_A": 0.43, "guest_Bader_charge_e": -1.73, "above_the_lowest_eV": 0.15}}], "at_the_boundary": [{"form": "interstitial, on the plane", "such_places_per_nm2": 3.51, "r²SCAN": {"nearest_site_of_the_clean_cell_A": 1.01, "guest_to_neighbours_A": {"Si": [1.63], "W": [2.02, 2.07]}, "guest_Voronoi_volume_A3": 11.1, "largest_move_of_the_host_A": 0.8, "guest_Bader_charge_e": -1.53, "segregation_energy_eV": -2.28}}, {"form": "interstitial, on the plane", "such_places_per_nm2": 3.51, "r²SCAN": {"nearest_site_of_the_clean_cell_A": 1.18, "guest_to_neighbours_A": {"Si": [1.65, 1.71], "W": [2.03]}, "guest_Voronoi_volume_A3": 10.7, "largest_move_of_the_host_A": 0.52, "guest_Bader_charge_e": -1.71, "segregation_energy_eV": -2.19}}, {"form": "interstitial, on the plane", "such_places_per_nm2": 3.51, "r²SCAN": {"nearest_site_of_the_clean_cell_A": 1.36, "guest_to_neighbours_A": {"Si": [1.68, 1.68], "W": [2.05]}, "guest_Voronoi_volume_A3": 10.0, "largest_move_of_the_host_A": 0.33, "guest_Bader_charge_e": -1.74, "segregation_energy_eV": -2.12}}, {"form": "interstitial, 1.1 Å from the plane", "such_places_per_nm2": 7.02, "r²SCAN": {"nearest_site_of_the_clean_cell_A": 1.09, "guest_to_neighbours_A": {"Si": [1.7], "W": [2.04, 2.21]}, "guest_Voronoi_volume_A3": 10.8, "largest_move_of_the_host_A": 0.63, "guest_Bader_charge_e": -1.44, "segregation_energy_eV": -1.92}}, {"form": "interstitial, 0.4 Å from the plane", "such_places_per_nm2": 7.02, "r²SCAN": {"nearest_site_of_the_clean_cell_A": 1.12, "guest_to_neighbours_A": {"Si": [1.67, 1.75], "W": [2.18]}, "guest_Voronoi_volume_A3": 10.4, "largest_move_of_the_host_A": 0.64, "guest_Bader_charge_e": -1.68, "segregation_energy_eV": -1.9}}, {"form": "interstitial, 0.9 Å from the plane", "such_places_per_nm2": 7.02, "r²SCAN": {"nearest_site_of_the_clean_cell_A": 1.52, "guest_to_neighbours_A": {"Si": [1.77, 1.79], "W": [2.09, 2.16]}, "guest_Voronoi_volume_A3": 9.9, "largest_move_of_the_host_A": 0.36, "guest_Bader_charge_e": -1.64, "segregation_energy_eV": -1.51}}], "lowest_form": {"segregation_energy_eV": {"r²SCAN": -2.28, "PBEsol": -2.02, "RPBE": -2.04}, "agreement": "The methods agree on the sign. In r²SCAN, PBEsol and RPBE the boundary binds the guest. They span 0.26 eV, or 11% of the largest."}, "cohesion": {"method": "The cell is parted at the weakest cut that was found for the clean boundary (others may be as weak) by 13 Å of vacuum, with a dipole correction, and relaxed. The change in the work of separation is the guest's energy on the faces less that in its lowest form at the boundary (Rice and Wang's measure), so a positive one strengthens it and a negative one embrittles it. This is ideal brittle parting, with no plasticity, and it matters only as far as the guest gathers there. r²SCAN relaxed 3 of the potential's forms on the faces.", "lab_check": "Too few measurements could be compared to pass or fail our changes to cohesion in conducting compounds. r²SCAN had the right sign for 0 of 2 guests that mechanical tests find to strengthen NiAl's boundaries, or for 2 of 2 with the guest left where the cut finds it. No other compound was checked.", "with_the_guest_in_its_lowest_form_on_or_just_under_either_face": {"form": "added, 0.9 Å beyond the outermost plane of a face that ends in Si", "r²SCAN": {"guest_to_neighbours_A": {"Si": [1.66], "W": [1.98]}, "largest_move_of_the_host_A": 0.22, "guest_Bader_charge_e": -1.42, "change_in_work_function_eV": 0.16, "segregation_energy_eV": -5.34}, "change_in_work_of_separation_eV_per_guest": {"r²SCAN": -3.06, "PBEsol": -3.01, "RPBE": -3.09}, "at_this_coverage": {"r²SCAN": {"J_m2": -0.57, "percent_of_the_clean_work": -17.2}}, "agreement": "The methods agree on the sign. In r²SCAN, PBEsol and RPBE it lowers the work of separation of the boundary. They span 0.08 eV, or 3% of the largest."}, "with_the_guest_left_where_that_cut_finds_it": {"form": "added, 1.5 Å beyond the outermost plane of a face that ends in Si", "r²SCAN": {"guest_to_neighbours_A": {"W": [1.72]}, "largest_move_of_the_host_A": 0.35, "guest_Bader_charge_e": -0.88, "change_in_work_function_eV": 0.46, "segregation_energy_eV": -4.53}, "change_in_work_of_separation_eV_per_guest": {"r²SCAN": -2.25, "PBEsol": -2.28, "RPBE": -2.54}, "at_this_coverage": {"r²SCAN": {"J_m2": -0.42, "percent_of_the_clean_work": -12.7}}, "agreement": "The methods agree on the sign. In r²SCAN, PBEsol and RPBE it lowers the work of this parting, which isn't the easiest. They span 0.29 eV, or 11% of the largest."}}, "structure": {"about": "The lowest form at the boundary, relaxed in r²SCAN, in Å, from the guest outwards. The boundary is normal to z.", "cell": [[9.336, 3.967, 0.0], [-2.873, 7.935, 0.0], [0.0, 0.0, 25.862]], "atoms": "O 0.00 0.00 0.00; Si 1.34 -0.63 -0.69; W -0.97 0.62 1.65; W -0.98 0.62 -1.72; Si -0.96 -2.06 1.21; Si 1.24 1.99 1.17; Si -0.97 -2.08 -1.29; Si 1.23 2.06 -1.21; Si -1.89 2.28 -0.04; W 1.16 -3.17 -0.08; W 3.37 0.78 -0.05; Si -0.16 -1.04 3.39; W 1.93 0.34 -2.96; W 1.97 0.38 2.96; Si -0.20 -1.06 -3.51; Si 3.27 -1.75 0.03; Si -3.09 -0.77 1.97; Si 1.91 -2.19 2.40; Si -3.10 -0.77 -2.05; Si -0.93 3.19 1.98; Si -0.94 3.18 -2.06; Si 1.93 -2.25 -2.57; W -3.88 0.80 -0.05; Si -0.20 1.51 3.88; Si -0.21 1.50 -3.95; Si -3.10 1.78 2.42; Si -4.01 -1.71 -0.04; Si -3.11 1.77 -2.50; Si -1.27 -4.43 -0.03; Si 4.09 -0.76 2.01; W -0.19 -3.61 2.95; Si 4.12 -0.80 -2.05; Si 3.07 3.52 0.00; W -0.19 -3.62 -3.05; W -3.10 -3.39 1.54; W -3.10 -3.40 -1.63; Si 1.98 2.92 3.41; W -2.35 0.10 4.33; Si 1.97 2.92 -3.47; W 1.23 4.54 1.57; W 1.21 4.57 -1.64; W -2.36 0.09 -4.41; Si 4.07 1.78 2.42; Si 4.07 1.76 -2.49; Si -2.36 -2.47 3.84; Si -2.37 -2.48 -3.93; Si 2.68 -1.31 4.81; Si 2.68 -1.31 -4.90; W 0.52 -0.16 5.74; W 0.53 -0.16 -5.82; Si 0.52 -2.73 5.25; W -0.19 4.08 4.33; Si -2.35 2.66 4.83; W -5.21 0.36 2.93; W -0.19 4.06 -4.43; Si 2.67 1.24 5.25; Si 0.51 -2.74 -5.34; W -5.22 0.35 -3.02; Si -2.36 2.65 -4.91; Si 2.67 1.23 -5.35; Si -5.92 1.96 -1.25; Si -5.93 1.98 1.18; W 4.83 0.11 4.32; Si -2.33 -5.01 3.41; W 4.81 0.10 -4.40; Si -2.34 -5.02 -3.48; Si -1.63 -1.56 6.21; Si 4.82 -2.47 3.85; Si 0.53 2.41 6.21; Si -1.64 -1.57 -6.29; Si 4.82 -2.48 -3.93; Si -4.50 -1.31 4.81; Si 0.52 2.40 -6.30; Si -4.51 -1.31 -4.89; Si -1.63 0.97 6.67; Si -1.64 0.97 -6.76; Si -4.51 1.23 5.24; Si -4.52 1.22 -5.33; W -1.64 -4.13 5.75; W -1.65 -4.14 -5.83; W 2.68 3.81 5.75; W 2.67 3.80 -5.82; W 3.40 -0.42 7.14; Si 1.25 -1.82 7.64; W 3.39 -0.43 -7.22; Si 1.25 -1.83 -7.72; Si 3.39 -2.99 6.67; W -3.78 -0.42 7.13; Si 3.39 -3.00 -6.76; W -1.63 3.55 7.14; W -3.79 -0.43 -7.22; Si 1.24 0.72 8.06; W -1.63 3.54 -7.22; Si -3.79 -2.99 6.67; Si 1.23 0.72 -8.15; Si -3.79 -3.00 -6.75; Si 5.55 -1.56 6.21; Si 5.55 -1.57 -6.29; Si 3.40 2.15 7.63; W -0.91 -0.69 8.56; Si 3.40 2.14 -7.72; W -0.92 -0.70 -8.64; Si -0.92 -3.24 8.06; Si -3.78 2.15 7.63; Si -0.92 -3.25 -8.15; Si -3.78 2.14 -7.72; W 1.24 3.28 8.56; Si -0.91 1.88 9.03; W 1.24 3.27 -8.64; Si -0.91 1.88 -9.12; Si -3.06 -2.09 9.03; Si -3.06 -2.09 -9.12; Si 3.39 4.69 8.06; Si -3.09 0.45 9.47; Si 3.39 4.69 -8.14; Si -3.09 0.45 -9.56; Si 4.12 -2.09 9.03; W 1.95 -0.95 9.94; W -3.07 -4.66 8.56; Si 4.12 -2.09 -9.12; W 1.95 -0.95 -10.02; W -3.07 -4.66 -8.64; Si 1.94 -3.52 9.47; Si 4.09 0.45 9.47; Si 1.93 -3.52 -9.56; Si 4.09 0.45 -9.56; Si -0.16 -2.36 10.45; Si 2.00 1.61 10.45; Si -0.16 -2.36 -10.54; W -3.08 3.02 9.94; Si 1.99 1.61 -10.54; Si -0.18 0.18 10.90; W -3.08 3.02 -10.02; Si -0.18 0.18 -10.98; W 4.10 3.02 9.94; W 4.10 3.02 -10.02; W -2.33 -1.18 11.32; W -0.18 2.78 11.32; W -2.33 -1.18 -11.40; W -0.18 2.78 -11.40; Si -2.34 -3.78 10.90; Si -5.19 1.61 10.45; Si 1.97 4.15 10.90; Si -2.34 -3.78 -10.98; Si -5.19 1.61 -10.54; Si 1.97 4.15 -10.98; Si -2.37 1.40 11.67; Si -2.37 1.40 -11.76; Si 2.66 -2.57 11.67; Si 2.66 -2.57 -11.76; W 4.85 -1.18 11.32; W 4.85 -1.18 -11.40; Si 4.82 1.40 11.67; Si 4.82 1.40 -11.76; Si 0.78 1.12 12.89; W 0.61 -1.38 12.89; Si 3.01 -0.15 12.89; Si -1.37 -2.85 12.89; W 2.76 2.59 12.89; Si -4.17 -0.15 12.89; Si 0.86 -4.12 12.89; W -4.42 2.59 12.89; Si 2.94 5.09 12.89"}, "run_times": ["relaxations with the learned potential PET-MAD, which propose the guest's sites, 4 runs (81 to 162 atoms): 136 to 458 s each on 16 vCPUs (AMD EPYC, Intel Xeon).", "r²SCAN relaxation, 29 runs (81 to 163 atoms): 77 to 875 s each on 8 vCPUs (AMD EPYC, Intel Xeon).", "r²SCAN single point, with a search for lower electronic states, in the DFT code, 5 runs (81 to 82 atoms): 323 to 414 s each on 8 vCPUs (AMD EPYC, Intel Xeon).", "PBEsol stresses of the perfect crystal, for its lattice, in the DFT code (3 atoms): 22 s on 16 vCPUs (AMD EPYC).", "PBEsol single point, with a search for lower electronic states, in the DFT code, 4 runs (81 to 82 atoms): 160 to 275 s each on 8 vCPUs (AMD EPYC, Intel Xeon).", "RPBE stresses of the perfect crystal, for its lattice, in the DFT code (3 atoms): 25 s on 16 vCPUs (AMD EPYC).", "RPBE single point, with a search for lower electronic states, in the DFT code, 4 runs (81 to 82 atoms): 122 to 295 s each on 8 vCPUs (AMD EPYC, Intel Xeon).", "r²SCAN single point, with a search for lower electronic states, in the DFT code (162 atoms): 764 s on 16 vCPUs (Intel Xeon).", "r²SCAN single point, with a search for lower electronic states, in the DFT code, 4 runs (163 to 433 atoms): 51 to 78 s each on one H100.", "r²SCAN single point, with a search for lower electronic states, in the DFT code, 7 runs (162 to 163 atoms): 33 to 70 s each on one H200.", "PBEsol single point, with a search for lower electronic states, in the DFT code, 4 runs (163 to 433 atoms): 27 to 45 s each on one H100.", "PBEsol single point, with a search for lower electronic states, in the DFT code, 3 runs (162 to 163 atoms): 20 to 38 s each on one H200.", "RPBE single point, with a search for lower electronic states, in the DFT code, 4 runs (163 to 433 atoms): 21 to 44 s each on one H100.", "RPBE single point, with a search for lower electronic states, in the DFT code, 3 runs (162 to 163 atoms): 23 to 31 s each on one H200.", "r²SCAN relaxation (433 atoms): 20 s on one H100."]}